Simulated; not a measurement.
{"formula": "In2IrO6", "space_group": "Pnnm", "property": "refractive index and optical absorption", "method": {"name": "r²SCAN by independent particles, moved to HSE06's gap, without excitons, local fields, phonons or spin–orbit coupling", "program": "dft", "known_error": "We have no test on magnets, and in our tests on 54 other crystals with direct gaps over 1.2 eV, it missed the refractive index measured below the gap by 3% on average."}, "notes": ["Spin–orbit coupling, which is left out, may change the gap and this spectrum.", "The onsets share the error of HSE06's gap. In our one test on a magnet of a 4d or 5d metal HSE06's gap was about 2 eV wider than the measured one, and in 44 magnetic insulators of 3d metals it missed by 0.7 eV on average.", "The remaining notes are on the crystal's structure and ground state.", "The magnetic orders were compared without spin–orbit coupling, which is strong on Ir, and can change which is lowest.", "r²SCAN can choose the wrong magnetic order, or give one to a crystal that really has none."], "caution": "Some of these results are doubtful; see the notes after them.", "values": {"refractive_index_at_long_wavelengths": 2.62, "electronic_permittivity": 6.84, "refractive_index_at_589_nm": 3.46, "refractive_index_at_589_nm_by_polarisation": {"along a": 2.76, "along b": 4.75, "along c": 2.41}, "birefringence_at_long_wavelengths": 0.71, "birefringence_at_589_nm": 2.343, "abbe_number": null, "onset_of_direct_absorption_at_1_per_μm_eV": 1.83, "onset_above_band_gap_eV": 0.13, "onset_of_direct_absorption_at_10_per_μm_eV": 2.14, "direct_absorption_at_589_nm_per_μm": 7.4, "efficiency_of_an_ideal_solar_cell_0.5_μm_thick_by_direct_absorption_percent": 25.0}, "structure": {"cell": {"a": 5.049, "b": 5.38, "c": 8.784}, "sites": [["In", "4e", 0, 0, 0.2004], ["Ir", "2c", 0, 0.5, 0], ["O", "4g", 0.1915, 0.1994, 0], ["O", "8h", 0.2123, 0.6581, 0.1575]], "relaxed_in": "r²SCAN", "starting_structure": "a calculated one from the Alexandria database"}, "ground_state": {"method": "r²SCAN", "program": "dft", "energy_above_hull_meV_per_atom": 86, "magnetic_order": "antiferromagnetic"}, "notes_on_the_results": {"notes": ["Every transition is moved up by 1.22 eV, which makes the least direct gap 1.74 eV, as in HSE06. The band gap in HSE06 is 1.70 eV, and without phonons nothing is absorbed between the two.", "The transition across r²SCAN's least direct gap is weak: its Kane energy 2|p|²/m is 0.02 eV, as a mean over polarisations (0.01 along a, 0.06 along b and 0.00 along c). The first transition at that point whose mean Kane energy is 1 eV or more lies 0.73 eV higher.", "Some polarisation reaches 1 per μm at 1.77 eV, and at 1.88 eV all of them do, a spread of 0.11 eV. By axis, it is first reached at 1.88 eV along a, 1.78 eV along b and 1.84 eV along c.", "Up to 9 eV, the mean ε₂, smoothed, has peaks of 12 at 2.5 eV and 8.0 at 3.6 eV.", "Light of 589 nm lies above the direct gap, so the index there is the real part of a complex one, which we haven't tested and which can change fast with the wavelength. The mean index doesn't rise from 656 nm to 486, where it is 3.34 and 2.60, so it has no Abbe number.", "Sunlight (AM1.5G) offers 22.4 mA/cm² above the band gap of 1.70 eV, of which a film 500 nm thick on a mirror, with no reflection at its front, absorbs 19.5. With only the radiative loss of a perfect absorber with that gap, a film's efficiency would be 25.0%. That is as uncertain as the absorption near the edge.", "The shift exceeds the gap that it corrects, so the strength of the absorption near the edge is uncertain. Where that absorption is strong, the index is uncertain too, even at long wavelengths. In a magnet one shift for all transitions is crude, and those within an ion's own shell, which colour many such crystals, are missing. If p, d or f levels of Ir form a band edge, spin–orbit coupling mixes them, which can brighten a weak or forbidden transition, though not one that parity forbids, and can shrink the spread between polarisations.", "The order of its spins splits polarisations that the given structure makes alike, so the spread of the onsets is unsure, and the birefringence may owe something to that order.", "HSE06 can hold up moments and open a false gap in a compound of a 4d or 5d metal that is really a metal, as many ruthenates and molybdates are.", "The remaining notes are on the crystal's structure and ground state.", "Without a U, the gap in r²SCAN of a compound with moments on an open d shell can be several times too narrow."]}, "run_times": {"this_property": ["HSE06 single point with band energies (36 atoms, 16 k-points, bands at 7 k-points, spin-polarised): 1.9 min on 16 vCPUs (AMD EPYC).", "r²SCAN single point with independent-particle optics, 2 runs (36 atoms, 90 k-points, spin-polarised): 47 s (1 k-point for the optics, 66 empty bands) and 56 min (124 empty bands) on 16 vCPUs (AMD EPYC).", "Together these used 16 vCPU-hours."]}}